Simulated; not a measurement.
{"formula": "BaAuSF", "space_group": "Cmme", "property": "point defect", "of": {"defect": "F on S's site"}, "method": {"name": "r²SCAN supercell at one k-point, searched from several starting structures in PBEsol, relaxed in VASP, given its energies by single points in our DFT code, corrected for its size, and set against HSE06's band edges", "program": "VASP 6.6.1 for the supercells' structures, with our DFT code for their energies, our DFT code for the band edges and the permittivity, and pydefect 0.10.1 for the correction", "known_error": "This sort of defect wasn't checked systematically, but donors' levels deeper than 0.1 eV were 0.4 eV from measured ones on average, and anion vacancies' 0.6 eV, and localised holes were up to 0.8 eV too deep; formation energies were 0.5 eV off for Schottky and Frenkel pairs, nearly all in halides, and a like calculation of neutral oxygen vacancies was 0.8 eV off. All those tests but the oxygen vacancies' had VASP's energies for the supercells, and not our DFT code's. The cells weren't relaxed again in our DFT code, which would usually change the energies only slightly. A capture's relaxation and emission peak are more sensitive to that."}, "notes": ["Charges from +1 to −3 were calculated, in a supercell of 48 atoms whose images lie 9.9 Å apart. There, at one mean-value k-point, away from Γ, VASP relaxed 18 defect structures with PBEsol, and then, with r²SCAN, the best at each charge that the defect held. A relaxation stops, often at its first step in the second functional, once it is predicted to gain under 4 meV more in the first or 8 meV in the second, and that gain is counted. One that runs out of steps may have up to 50 meV left. The size correction (after Kumagai and Oba) uses a static permittivity of 10.0 to 11.9 by axis.", "The remaining notes are on the crystal's structure and ground state.", "In our tests on compounds of Rh, Ir, Pd, Pt or Au with oxygen or a halogen, the gap in r²SCAN was typically 30 to 50% narrower than HSE06's, which may itself be too wide.", "With spin–orbit coupling a gap in r²SCAN is usually too narrow, so it needn't be nearer the real one than the gap without."], "caution": "Some of these results are doubtful; see the notes after them.", "structure": {"cell": {"a": 6.247, "b": 6.217, "c": 9.185}, "sites": [["Ba", "4g", 0, 0.25, 0.3389], ["Au", "4e", 0.25, 0.25, 0], ["S", "4g", 0, 0.25, 0.8078], ["F", "4b", 0.25, 0, 0.5]], "relaxed_in": "r²SCAN", "starting_structure": "a guess, made by putting other elements into another crystal's structure, and relaxing or resizing it with learned potentials"}, "values": {"host_band_gap_eV": 2.36, "stable_charges": [1, 0, -1, -3], "transition_levels": [{"charges": "+1/0", "above_valence_band_eV": 0.37, "below_conduction_band_eV": 1.99}, {"charges": "0/-1", "above_valence_band_eV": 0.49, "below_conduction_band_eV": 1.86, "kind": "hole localised at the defect"}, {"charges": "-1/-3", "above_valence_band_eV": null, "below_conduction_band_eV": null}], "formation_energy_with_fermi_level_at_valence_band_top_eV": {"+1": 2.11, "0": 2.48, "-1": 2.97, "-2": 5.16, "-3": 6.86}, "formation_energy_with_fermi_level_in_mid_gap_eV": 1.8, "growth_for_these_energies": {"favours_the_defect": "most", "chemical_potentials_from_elements_at_0_K_eV": {"F": -3.77, "S": -0.34}, "in_equilibrium_with": ["elemental Au", "solid BaF₂ from the Materials Project"]}, "opposite_growth": {"chemical_potentials_from_elements_at_0_K_eV": {"F": -3.97, "S": -0.11}, "in_equilibrium_with": ["solid BaAu₂S₂", "solid BaS₂ from the Materials Project"], "adds_to_formation_energy_eV": 0.43}, "unpaired_electrons": {"+1": 0, "0": 1, "-1": 0, "-3": 0}}, "ground_state": {"method": "r²SCAN", "program": "our DFT code", "energy_above_hull_meV_per_atom": 0, "magnetic_order": "none"}, "notes_on_the_results": {"notes": ["Aligned by the mean electrostatic potential, HSE06's valence-band top lies 0.37 eV below r²SCAN's, and its conduction-band bottom 0.08 eV above r²SCAN's, whose gap is 1.91 eV with the supercell's settings. These values leave out spin–orbit coupling, which narrows the ground state's gap by 0.19 eV. Unless it is said below, a deep level stays put while those edges move, so its depth changes by that edge's shift.", "The formation energies and levels are from single points in our DFT code with r²SCAN, at the same k-point, on the structures that VASP relaxed: the perfect cell's and the defect's at charges of +1, 0, −1, −2 and −3, and also as the trapped hole distorts it. The elements' energies are our DFT code's too, as the chemical potentials are. The structures, the spins, the orbitals that decide which states count and the relaxation that follows a capture are VASP's. So are r²SCAN's own gap and band edges above.", "At the level (0/−1) the hole is localised on and around one Au (one with 1 S neighbour). Its energy is taken from the orbital that it empties, in the distorted cell with that orbital filled, since r²SCAN would spread it out, and moves with the valence-band top from r²SCAN to HSE06. In our tests holes that spread this far over their neighbours came out 0.2 to 0.3 eV too deep in a cell of the usual size.", "At a charge of +1, it has 2 Au at 2.26 Å, where S had 2 Au at 2.36 Å. At a charge of −1, it has 4 F at 2.69 to 2.80 Å and 5 Ba at 2.77 to 3.09 Å, where S had 2 Au at 2.36 Å (of which 2 Au are now 3.52 to 3.57 Å away), and lies 1.5 Å off the site. At a charge of −3, it has 4 F at 2.65 to 2.73 Å, 5 Ba at 2.70 to 3.13 Å and 1 Au at 2.89 Å, where S had 2 Au at 2.36 Å (of which 1 Au is now 4.10 Å away), and lies 1.6 Å off the site, and 3 Au atoms have moved 1.3 to 1.7 Å towards the defect's site. At a charge of 0 the defect has the localised hole. 21% of its orbital is on one Au, with 31% in all on three more Au and 12% in all on two S, up to 4.8 Å away. The first Au's bond to S, of 2.52 Å, shortens by 0.09 Å. Farther out, one F at 3.57 Å moves most, by 0.16 Å.", "F₂ is taken as no richer than at 1000 K and 1 bar, and all else is at 0 K. With the Fermi level less than 0.07 eV below the conduction-band bottom its energy is below zero, so it would form until it had pushed the Fermi level back.", "The charge 0 is stable by only 0.06 eV, which is within this method's error, so it may not be stable at all. Only the nearest neighbours are listed, so longer bonds may be left out.", "At one or more charges, the potentials at the distant atoms, on which the correction for the supercell's size is aligned, disagree among themselves. So that correction is unusually uncertain there, and the values that it's likeliest to spoil aren't given."]}, "run_times": {"this_property": ["Our DFT code, HSE06 single point with band energies (8 atoms, 75 k-points, bands at 2 k-points): 29 s on 16 vCPUs (AMD EPYC).", "Our DFT code, r²SCAN single point with band energies (8 atoms, 128 k-points, bands at 4 k-points): 15 s on 4 vCPUs (Intel Xeon).", "Our DFT code, r²SCAN DFPT Γ-point phonons, permittivity and Born charges with their ground state (8 atoms, 72 k-points, further k-points of its own for the field's response): 55 s on 16 vCPUs (AMD EPYC).", "pydefect, finite-size charge corrections, 26 runs: 2 to 4 s each on 4 vCPUs, summing to 54 s.", "Our DFT code, r²SCAN single point, 7 runs (48 atoms, 1 k-point): from 19 s to 54 s (spin-polarised, charged cell) on 4 vCPUs (Intel Xeon), summing to 4.3 min.", "Our DFT code, r²SCAN single point with band energies (8 atoms, 128 k-points, bands at 16 k-points): 11 s on 4 vCPUs (Intel Xeon).", "Its runs, timed or not, include those on the perfect crystal, and any on an element, but not those behind its hull of competing phases."]}}